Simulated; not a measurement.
{"film": "amorphous InGaZnO₄ (cooled at 3 K/ps)", "defect": "one added H", "method": "Plane-wave PAW DFT in VASP 6.6.1, with the potentials In_d, Ga_d_GW, Zn, O and H, at 450 eV, in a periodic amorphous cell of about 72 metal atoms, made self-consistent at the one k-point (¼, ¼, ¼). Each run begins with a rough one in PBEsol, which in a charged cell gives a BRMIX warning, as it starts from neutral atoms. Every run is a single point at a structure that r²SCAN relaxed in our DFT code, in a cell that a learned potential had quenched. A defect's structure is a minimum from a search about one site. It needn't be the lowest there, nor its charge the stable one. The cell has one defect for about 100 O, and a uniform background cancels any charge. Its O are matched to the perfect film's by the least movement, which also names any vacant site, and a distance from the defect is from the nearest of that site and its H. r²SCAN and LAK are meta-GGAs, and HSE06 is a screened hybrid. A quadrupole coupling, as NMR sees it, is C_Q = eQV_zz/h, where V_zz is the largest principal value in size of the electric field gradient at the nucleus, with the atoms at rest and no spin. η is that tensor's asymmetry, from 0 to 1, and near 1 the sign of C_Q means little. Q is 2.85783 for ²H, −25.58 for ¹⁷O, 772 for ¹¹⁵In, 107 for ⁷¹Ga and 122 for ⁶⁷Zn, in mb (Pyykkö, Mol. Phys. 116, 1328, 2018), the last good to 8%. The cores are frozen, so their polarisation is left out. The atoms described are any H, any hydroxyl's O, the nearest metal to any H on metal and, where electrons are trapped, the nearby metal or pair of metals whose spheres gain most s electrons in r²SCAN. Beside an H, those must also match the metals that hold the electrons in our DFT code. If that leaves no O or no metal, the most changed one is added, which is that within 4 Å whose 1s level the defect moves most, up or down. In, Ga and Zn count as bonded to O within 2.65, 2.35 and 2.5 Å, and to H within 2.45, 2.2 and 2.25, and H to O within 1.3.", "film's_making": "The film is modelled by 8 cubic, periodic and stoichiometric cells of 168 atoms, with no surface and no hydrogen of their own. A learned potential cooled each from a melt, at 3 K/ps from 1,900 to 700 K, at no pressure. r²SCAN relaxed the cells to zero pressure, though a cube keeps a shear stress of about 1 GPa, and aged them: it put a vacancy (neutral, and +2) or a proton at each O, or a hydride beside each metal atom, relaxed, undid that and relaxed again, and kept any form that was over 0.04 eV lower with no O–O or metal–metal bond. A wider search can still find lower ones. A sputtered or ALD film isn't made so, and its structure may differ.", "known_errors": "Against PySCF's r²SCAN with all electrons in 11 small molecules, the gradients at In, Ga and Zn were on average 10 to 12% too small with the usual potentials, and 2 to 4% with semicore ones, which free the next s and p shells. With either they were about 4% too small at O, and 3% too large at H. In four cells of amorphous InGaZnO₄, semicore potentials raised In's by 10%, Ga's by 9% and Zn's by 4%. No value here is corrected for that. In five defects' cells with the usual potentials, a cutoff of 600 eV or four k-points moved an element's in r²SCAN by under 1% on average. No larger cell was tried, and no second code has repeated a film.", "lab_check": "Against seven measured couplings of Zn, Ga and O in crystalline oxides and hydroxides, r²SCAN's median miss was 20%, which misses our bar of 15%, LAK's 20% and HSE06's 18%. r²SCAN's were 20 to 26% too small at three Ga, 43% at the one Zn, and up to 17% too large at three O. With semicore potentials, which we tried afterwards, its median miss was 18%. We found none at In or H, or in a film.", "series": "Quadrupole couplings: added H atoms in amorphous InGaZnO₄ (cooled at 3 K/ps)", "cell": {"name": "cell 3, site 72", "atoms_with_no_defect": "In24 Ga24 Zn24 O96", "side_Å": 12.85, "film's_density_g/cm³": 5.88}, "charge": "−1", "hydrogen_is": "H on metal", "atoms_within_4_Å_of_the_defect_or_described_below,_by_their_numbers_in_this_cell,_xyz_in_Å": "H 168: 0.00 0.00 0.00; Zn 69: -1.32 0.58 -0.96; In 15: 0.34 0.79 1.57; O 126: 0.01 -2.37 0.78; O 150: -0.91 -0.82 -2.23; O 100: 2.18 1.52 0.74; O 72: -0.54 2.30 -1.48; In 8: -0.11 -2.47 -1.33; O 89: -1.55 0.13 2.43; O 119: -2.68 1.17 0.23; O 143: 2.29 0.71 -1.98; O 155: 1.65 -0.36 2.82; Ga 31: 3.25 0.60 -0.40; O 108: -0.02 2.95 1.63; Zn 51: 1.02 2.07 -2.59; Ga 43: -0.37 3.58 -0.18; In 13: -1.64 -2.32 2.25; O 131: 3.59 -1.28 -0.29; In 2: 1.88 -3.19 0.99; O 122: 1.94 -3.21 -1.22", "about_this_form": ["This form came from a search for H on metal, which usually isn't the lowest at this charge: in r²SCAN a hydroxyl beside a metal–metal bond is often lower."], "nuclei": [{"nucleus": "²H of atom 168", "is": "an H on metal", "neighbours_(and_how_many_O_each_metal_has)": "Zn at 1.73 Å (3 O), In at 1.80 Å (4 O); nearest O at 2.49 and 2.54 Å", "C_Q_MHz": {"r²SCAN": 0.059, "LAK": 0.061, "HSE06": 0.061}, "η": {"r²SCAN": 0.52, "LAK": 0.52, "HSE06": 0.53}}, {"nucleus": "¹⁷O of atom 126", "is": "the most changed O within 4 Å", "neighbours_(and_how_many_O_each_metal_has)": "In at 2.06 Å (5 O), In at 2.12 Å (5 O), In at 2.20 Å (6 O)", "from_the_defect_Å": 2.49, "in_the_perfect_film": "In at 2.16 Å (5 O), In at 2.18 Å (5 O), In at 2.34 Å (6 O), In at 2.40 Å (6 O)", "moved_from_there_Å": 0.63, "in_the_perfect_film_in_r²SCAN": {"C_Q_MHz": 1.31, "η": 0.4}, "C_Q_MHz": {"r²SCAN": 5.96, "LAK": 5.55, "HSE06": 6.24}, "η": {"r²SCAN": 0.26, "LAK": 0.26, "HSE06": 0.26}}, {"nucleus": "⁶⁷Zn of atom 69", "is": "the nearest metal to an H on metal", "neighbours": "O at 1.90, 1.93 and 1.96 Å; H at 1.73 Å; nearest metal In at 3.04 Å", "from_the_defect_Å": 1.73, "in_the_perfect_film": "O at 1.88, 1.93, 2.10, 2.10 and 2.47 Å; nearest metal In at 3.06 Å", "moved_from_there_Å": 0.71, "in_the_perfect_film_in_r²SCAN": {"C_Q_MHz": -26.9, "η": 0.32}, "C_Q_MHz": {"r²SCAN": 22.5, "LAK": 22.3, "HSE06": 22.6}, "η": {"r²SCAN": 0.88, "LAK": 0.9, "HSE06": 0.94}}], "other_atoms_within_4_Å": {"columns": "the atom (and its neighbours), its distance from the defect in Å, C_Q in MHz in the perfect film in r²SCAN, the same here in r²SCAN, LAK and HSE06, and η here in r²SCAN", "rows": ["In 15 (4 O and 1 H, was 6 O) 1.80 -382 133 133 140 0.35", "O 150 (InGaZn) 2.54 5.91 5.55 5.10 5.79 0.30", "O 100 (InGaZn) 2.75 5.67 5.33 5.05 5.50 0.38", "O 72 (InGaZn2) 2.79 3.70 -2.98 -2.86 -3.10 0.87", "In 8 (5 O) 2.81 152 -155 -152 -165 0.38", "O 89 (In2GaZn) 2.88 2.85 -2.54 2.45 -2.63 0.92", "O 119 (InGaZn2) 2.93 2.83 -2.60 -2.50 -2.60 0.83", "O 143 (Ga2Zn) 3.11 3.91 4.79 4.37 5.02 0.26", "O 155 (InGa2) 3.29 4.16 4.73 4.31 5.01 0.24", "Ga 31 (4 O) 3.33 13.3 16.9 17.0 17.6 0.40", "O 108 (InGa2, was InGa2Zn) 3.37 -3.21 5.87 5.59 6.05 0.39", "Zn 51 (4 O) 3.47 -15.0 10.1 10.4 10.4 0.51", "Ga 43 (4 O) 3.61 16.4 14.7 14.9 15.4 0.62", "In 13 (6 O) 3.62 198 -175 -174 -184 0.43", "O 131 (Ga3) 3.82 3.39 4.23 3.90 4.41 0.58", "In 2 (5 O) 3.84 177 -274 -271 -291 0.67", "O 122 (In2GaZn) 3.95 -2.85 -2.89 -2.72 -3.05 0.79"]}, "run_times": ["r²SCAN ground state, with core levels and field gradients, in VASP, 2 runs (168 to 169 atoms): 763 to 847 s each on 16 vCPUs (AMD EPYC).", "LAK ground state, with core levels and field gradients, in VASP (169 atoms): 1,185 s on 16 vCPUs (AMD EPYC).", "HSE06 ground state, with core levels and field gradients, in VASP (169 atoms): 4,026 s on 16 vCPUs (AMD EPYC)."]}